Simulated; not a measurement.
{"formula": "K3AlP2", "space_group": "P-1", "property": "point defect", "of": {"defect": "O on P's site", "site": ["P", "2i", 0.2805, 0.7803, 0.8576]}, "method": {"name": "HSE06 supercell at one k-point, with the atoms held where r²SCAN+rVV10 left them after a search in PBEsol, and corrected for its size", "program": "VASP 6.6.1, with our DFT code for the band gap and the permittivities, and pydefect 0.10.1 for the correction"}, "notes": ["Only the nearest neighbours are listed, so longer bonds may be left out."], "caution": "Some of these results are doubtful; see the notes after them.", "values": {"host_band_gap_eV": 1.41, "stable_charges": [1, 0], "further_charges_may_be_stable": true, "transition_levels": [{"charges": "+1/0", "above_valence_band_eV": null, "below_conduction_band_eV": null}]}, "structure": {"cell": {"a": 8.789, "b": 11.744, "c": 15.141, "alpha": 72.58, "beta": 73.25, "gamma": 71.86}, "sites": [["K", "2i", 0.0134, 0.3792, 0.0851], ["K", "2i", 0.0092, 0.425, 0.6597], ["K", "2i", 0.0367, 0.0813, 0.2432], ["K", "2i", 0.1552, 0.0842, 0.807], ["K", "2i", 0.1785, 0.9197, 0.4719], ["K", "2i", 0.2809, 0.2485, 0.8818], ["K", "2i", 0.31, 0.7624, 0.1821], ["K", "2i", 0.3222, 0.398, 0.194], ["K", "2i", 0.326, 0.6217, 0.482], ["K", "2i", 0.3371, 0.573, 0.7448], ["K", "2i", 0.4642, 0.9004, 0.6504], ["K", "2i", 0.4796, 0.1075, 0.0874], ["Al", "2i", 0.0927, 0.8574, 0.9912], ["Al", "2i", 0.1399, 0.2669, 0.4462], ["Al", "2i", 0.3434, 0.6114, 0.9904], ["Al", "2i", 0.3491, 0.2213, 0.5748], ["P", "2i", 0.0126, 0.7072, 0.6568], ["P", "2i", 0.0911, 0.6615, 0.1056], ["P", "2i", 0.1363, 0.1286, 0.5918], ["P", "2i", 0.1722, 0.0128, 0.0377], ["P", "2i", 0.2805, 0.7803, 0.8576], ["P", "2i", 0.3422, 0.3688, 0.4307], ["P", "2i", 0.406, 0.4092, 0.9604], ["P", "2i", 0.4954, 0.828, 0.318]], "relaxed_in": "r²SCAN+rVV10", "starting_structure": "a measured one from the Crystallography Open Database"}, "ground_state": {"method": "r²SCAN+rVV10", "program": "our DFT code", "energy_above_hull_meV_per_atom": 0, "magnetic_order": "none"}, "notes_on_the_results": {"notes": ["Charges from +1 to −1 were calculated, in a supercell of 96 atoms whose images lie 12.3 Å apart. There, at one mean-value k-point, away from Γ, VASP relaxed 13 defect structures with PBEsol, and then, with r²SCAN+rVV10, the best at each charge that the defect held. A relaxation stops, often at its first step in the second functional, once it is predicted to gain under 4 meV more in the first or 8 meV in the second, and that gain is counted. One that runs out of steps may have up to 50 meV left. The size correction (after Kumagai and Oba) uses a static permittivity of 8.7 to 13.0 by axis. Of three sites it is on the one that is lowest at a charge of +1, by 0.07 and 0.79 eV in PBEsol. Its other charges were started only there, and on another site its levels may differ. Of the eight sites that P has, only three were calculated.", "VASP then ran HSE06 on three of the defect's structures and on the perfect cell, with the atoms held. Those are the states that were stable in r²SCAN or might become so, and the hybrid hasn't tested any other charge. The valence-band top is the perfect cell's highest level, moved by r²SCAN's step from its k-point to the true top, and the gap of 1.4 eV is HSE06's by our DFT code.", "A carrier that is widely spread in r²SCAN isn't shown to be localised in the hybrid. In so small a cell its exchange with itself and the size correction then make its level too deep, so that isn't settled.", "As the Fermi level rises through the gap, the defect's charge goes from +1 to 0. (+1/0) isn't settled, and came out 1.23 eV above the valence-band top and 0.17 eV below the conduction-band bottom. No negative state was found to be stable in the gap (though the crossing (0/−1) lies only 0.04 eV inside the conduction band).", "Counting from the valence-band top, the study from r²SCAN+rVV10's energies, in the same gap, has (+1/0) not settled.", "At a charge of +1, it has 2 Al at 1.84 Å and 3 K at 2.81 to 3.39 Å, where P had 2 Al at 2.42 Å and 6 K at 3.21 to 3.42 Å (of which 3 K are now 3.44 to 4.90 Å away), and lies 0.9 Å off the site, and 2 K atoms have moved 0.9 to 1.1 Å away from the defect's site. At a charge of 0, with one unpaired electron and 59% of the atoms' spin on three K, two Al and two P, it has 2 Al at 1.84 Å and 4 K at 2.81 to 3.43 Å, where P had 2 Al at 2.42 Å and 6 K at 3.21 to 3.42 Å (of which 2 K are now 4.65 to 4.93 Å away), and lies 0.9 Å off the site, and one K atom has moved 1.2 Å away from the defect's site.", "At a charge of 0 the structure wasn't relaxed in the hybrid, and may spread the electron too far in so polar a crystal, so its level may be deeper.", "At a charge of −1 at least one starting structure didn't settle, or rearranged the whole cell, and is left out. At a charge of −1 the extra electrons spread widely from each of the search's usual starting structures that settled in PBEsol, whose conduction band lies too low. So four distorted starting structures were relaxed again at a k-point where that band lies 0.33 eV higher. None gave a settled structure with those electrons localised in the gap. A DX centre isn't ruled out.", "The remaining notes are on the crystal's structure and ground state.", "An estimate puts this formula's other structure higher. It rests on a stored DFT result in our DFT code's r²SCAN, shifted by a fit to the scale of our DFT code's r²SCAN+rVV10. Only the shift depends on a structure that a learned potential relaxed.", "At its size, the gap in r²SCAN+rVV10 is typically 20 to 40% too narrow, by our tests, and can be under half the real one."], "on_the_method": {"known_error": "Twenty donors' levels were 0.13 eV from measured ones on average, but the eight deeper than 0.1 eV were 0.3 off and the worst 1.2."}}, "run_times": {"this_property": ["Our DFT code, r²SCAN single point, 2 runs (48 atoms): 13 s (8 k-points) and 27 s (32 k-points) on 16 vCPUs (AMD EPYC).", "Our DFT code, r²SCAN single point with band energies, 3 runs (48 atoms): from 16 s (8 k-points, bands at 7 k-points) to 35 s (8 k-points, bands at 40 k-points) on 16 vCPUs, summing to 72 s.", "Our DFT code, HSE06 single point (48 atoms, 4 k-points): 3.8 min on 32 vCPUs (Intel Xeon).", "Our DFT code, r²SCAN DFPT Γ-point phonons, permittivity and Born charges with their ground state (48 atoms, 18 k-points, further k-points of its own for the field's response): 13 min on 16 vCPUs (Intel Xeon).", "pydefect, finite-size charge corrections, 18 runs: 2 to 4 s each on 4 vCPUs, summing to 41 s.", "Its runs, timed or not, include those on the perfect crystal, and the semilocal search for the defect's structures."]}}